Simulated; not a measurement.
{"property": "core-level binding energies and their shifts (XPS)", "surface": "bare zinc-blende ZnS(110)", "species": "AcOH (acetic acid), adsorbed whole. 1 of its O is bonded to 1 Zn of the surface. It donates 1 hydrogen bond.", "structure_from": "r²SCAN+rVV10 in our DFT code relaxed it, after a search with a learned potential. It's the lowest structure found in which the adsorbate stays whole, and its reactions, which may lead lower, weren't searched for. In that functional it lies at -1.09 eV from the clean slab and the free adsorbate.", "series": ["Core levels after adsorption of AcOH on the bare (110) faces of zinc-blende semiconductors, changing the compound"], "slab": "The slab was cut from the bulk crystal, with 5 atomic layers and a bare, relaxed back. The lowest 2 are held. Here its cell has 30 Zn, 30 S, 2 C, 2 O and 4 H in all, on 1.22 nm², which makes 0.82 of the added species per nm².", "definition": "A binding energy is the energy that takes one electron out of that atom's core shell, with the other electrons relaxed and the nuclei held, as in the main line of an X-ray photoelectron spectrum (XPS). It counts from the clean face's vacuum level, with the substrate's own lines held where they are on the clean face, as spectra are aligned in practice. A measured spectrum counts from the sample's Fermi level, and so lies several eV lower, so it's the distances between the lines here, the substrate's included, that compare with one. A shift is this line less the other, so that a positive one is a higher binding energy. Its initial-state part is the change in the depth of the shell's Kohn–Sham level without a hole, and its final-state part is the rest, which is negative where the hole is better screened. Satellites, multiplets and vibrations are left out.", "method": "Plane-wave PAW DFT in VASP 6.6.1, in r²SCAN, HSE06 and PBEsol, all on that one structure, with a cutoff of 450 eV, real-space projectors, Gaussian smearing of 0.05 eV, a shifted 2×2 mesh, and the Coulomb kernel cut off across the vacuum. The PAW files are Zn, S_GW, C, O and H. Each energy is the difference of two self-consistent total energies, with and without the hole (ΔSCF). The hole is spherical and has no spin, and the rest of the core is frozen. The runs have no spin. The electron leaves the slab. Our own classical correction turns the thin slab, with a hole in every cell, into a thick solid with one hole. It treats the hole as a charge in a layered dielectric (after Komsa and Pasquarello, Phys. Rev. Lett. 110, 095505, 2013), whose permittivity is the slab's own answer to a field in r²SCAN. With a hole the bands' fillings are held, with few or no empty bands, so VASP's warnings of too few bands and of their order are expected. The energy is minimised until a step gains under 3 meV, or for at most 16 steps (twice, if those still gain over 30), in PBEsol from the ground state's orbitals, and then in each other functional from the last one's. That aims at the state which grows out of the ground state, though where the hole pulls an empty level down, electrons can drift into it. HSE06 took one point of that mesh, plus r²SCAN's change from there to the whole mesh. Charges are Bader's, from critic2, and count the hole's own. They're only a rough guide to a shift, since a hole makes its atom's basin swell, and the border between two atoms of one element moves easily. So a species' gain of Bader electrons overstates what the hole draws from the slab, most of all where its atom is bonded to the surface. A bond here is a distance within about 0.4 Å of the sum of two covalent radii.", "scale": "The calculation gives only differences, so each functional is made to match one measured line of each element, which no shift depends on: O 1s at 539.9 eV in H2O gas (as given by Ozaki et al., 2016); C 1s at 290.84 eV in CH4 gas (as given by Wang and Chong, 2025); Zn 2p3/2 at 1021.8 eV from the Fermi level in zinc (as given by the X-Ray Data Booklet), with HSE06 made to match r²SCAN on ZnMe2 gas instead; S 2p3/2 at 170.2 eV in H2S gas (as given by Jolly, 1980). ", "known_errors": "Our lab check was on bare and ended faces of Si, Ge, diamond and SiC, small organic molecules on Si and Ge, and bare III–V faces. r²SCAN missed 31 measured shifts between two lines of one element in one sample by 0.12 eV on average, or 25% of their mean size (HSE06 by 0.12 eV and PBEsol by 0.14 eV), and by 0.6 at most, and had the right sign in 24 of the 25 of 0.2 eV or more. It missed 6 distances between lines of unlike elements by 0.17 eV on average, or 0.06% (HSE06 by 0.16 eV and PBEsol by 0.24 eV), and by 0.3 at most. In a change of those from one species or surface to another it missed by 0.23 eV, or 25% of the changes' mean size. That met our own marks. It had no case like this one, with such a species on this sort of substrate, so these values' errors may be larger. The scale of Zn is set in a metallic crystal, and carries over to other materials less well. On such scales r²SCAN's binding energies of gases were off from measurements by -0.1 to +0.1 eV for Sn, -1.2 to -0.3 eV for Ti, -1.1 to -0.3 eV for Cr, +0.3 to +0.4 eV for Fe and +0.2 to +0.9 eV for Co (at most 0.3%), and no other element was tested. A distance between such a line and another element's has that error too, and shifts between like compounds should be surer. On the molecules by which we chose the PAW files, r²SCAN's shifts differed on average from those of all-electron PySCF, whose whole core relaxes, by 0.03 eV for O (2%; 8 molecules; 0.05 eV in the final-state part alone), 0.05 eV for C (1%; 10 molecules; 0.03 eV in the final-state part alone), 0.14 eV for Zn (6%; 3 molecules; 0.29 eV in the final-state part alone) and 0.29 eV for S (6%; 6 molecules; 0.05 eV in the final-state part alone). In tests on a few insulators and semiconductors, a line moved by 0.03 eV on average and 0.16 at most with the holes twice as far apart, at the same coverage (21 holes, in PBEsol); by 0.03 eV on average and 0.10 at most with a thicker slab (9 holes, in PBEsol); by 0.01 eV on average and 0.08 at most with a finer k-mesh (15 holes, in PBEsol); by 0.03 eV on average and 0.13 at most with a cutoff of 600 eV and exact projectors (9 holes, in r²SCAN). Between our thin slabs of one compound, the distance of the substrate's own lines from each other varies by up to about 0.4 eV (0.7 in SrTiO₃). No shift of a surface species from a free molecule was checked against measurements, and such a one also has the error of the face's vacuum level. The lines are for this coverage, and include the field of the species in the other cells. In three PBEsol tests outside metals, a quarter of the coverage moved a line by 0.14 to 0.37 eV, or 14 to 27% of the species' change to the vacuum level. A line also depends on its structure: bonds 0.02 Å shorter moved one molecule's Hf 4f by 0.22 eV.", "substrate": {"about": "Its own lines are of a hole on one atom near the clean slab's middle, which is only 4 Å under its outermost atoms, moved by their initial-state shifts to the mean of that element's atoms there.", "binding_energy_eV": {"Zn 2p3/2": {"r²SCAN": 1027.33, "HSE06": 1027.37, "PBEsol": 1027.2}, "S 2p3/2": {"r²SCAN": 167.08, "HSE06": 167.06, "PBEsol": 167.17}}, "electronic_permittivity_in_the_slab's_middle_in_r²SCAN": 5.5, "change_of_the_vacuum_level_from_the_clean_face's_in_r²SCAN_eV": -0.64}, "lines": [{"line": "O 1s", "atom": "O1", "which_is": "O in AcOH, bonded to C, and to Zn of the surface", "atoms_like_it_with_itself": 1, "bond_lengths_ang": {"C": [1.23], "surface Zn": [2.04]}, "height_over_the_clean_face's_outermost_heavy_atom_ang": 1.2, "binding_energy_eV": {"r²SCAN": 538.08, "HSE06": 538.05, "PBEsol": 538.06}, "shifts": [{"from": "free AcOH's O bonded to C", "eV": {"r²SCAN": -0.11, "HSE06": -0.14, "PBEsol": -0.2}, "initial-state_part_in_r²SCAN_eV": 1.71, "final-state_part_in_r²SCAN_eV": -1.82}], "in_r²SCAN": {"bader_charge_without_and_with_the_hole_e": [-1.25, -0.73], "species'_gain_of_bader_electrons_with_the_hole": 0.16, "correction_for_the_hole's_images_already_included_eV": 2.67}}, {"line": "C 1s", "atom": "C2", "which_is": "C in AcOH, bonded to 2 O and C", "atoms_like_it_with_itself": 1, "bond_lengths_ang": {"O": [1.23, 1.32], "C": [1.49]}, "height_over_the_clean_face's_outermost_heavy_atom_ang": 2.1, "doubt": "Its energy was slow to settle, probably as electrons drifted into a level that the hole pulls down. So every functional's value may include some or all of that transfer, and a measured line may be split, or lie higher. ", "binding_energy_eV": {"r²SCAN": 294.39, "HSE06": 294.83, "PBEsol": 294.29}, "shifts": [{"from": "free AcOH's C bonded to 2 O and C", "eV": {"r²SCAN": -0.87, "HSE06": -0.65, "PBEsol": -0.88}, "initial-state_part_in_r²SCAN_eV": 1.54, "final-state_part_in_r²SCAN_eV": -2.41}], "in_r²SCAN": {"bader_charge_without_and_with_the_hole_e": [1.62, 0.41], "species'_gain_of_bader_electrons_with_the_hole": 0.46, "correction_for_the_hole's_images_already_included_eV": 2.48}}, {"line": "O 1s", "atom": "O3", "which_is": "O in AcOH, bonded to H and C", "atoms_like_it_with_itself": 1, "bond_lengths_ang": {"H": [0.99], "C": [1.32]}, "hydrogen_bonds": ["donated to S, 2.31 Å from the H"], "height_over_the_clean_face's_outermost_heavy_atom_ang": 2.6, "binding_energy_eV": {"r²SCAN": 539.41, "HSE06": 539.44, "PBEsol": 539.32}, "shifts": [{"from": "free AcOH's O bonded to H and C", "eV": {"r²SCAN": -0.72, "HSE06": -0.71, "PBEsol": -0.82}, "initial-state_part_in_r²SCAN_eV": 1.08, "final-state_part_in_r²SCAN_eV": -1.8}], "in_r²SCAN": {"bader_charge_without_and_with_the_hole_e": [-1.2, -0.73], "species'_gain_of_bader_electrons_with_the_hole": 0.21, "correction_for_the_hole's_images_already_included_eV": 2.73}}, {"line": "C 1s", "atom": "C4", "which_is": "C in AcOH, bonded to 3 H and C", "atoms_like_it_with_itself": 1, "bond_lengths_ang": {"H": [1.09, 1.09, 1.09], "C": [1.49]}, "height_over_the_clean_face's_outermost_heavy_atom_ang": 2.8, "binding_energy_eV": {"r²SCAN": 291.17, "HSE06": 291.21, "PBEsol": 291.06}, "shifts": [{"from": "free AcOH's C bonded to 3 H and C", "eV": {"r²SCAN": -0.41, "HSE06": -0.4, "PBEsol": -0.5}, "initial-state_part_in_r²SCAN_eV": 0.9, "final-state_part_in_r²SCAN_eV": -1.31}], "in_r²SCAN": {"bader_charge_without_and_with_the_hole_e": [-0.03, -1.14], "species'_gain_of_bader_electrons_with_the_hole": 0.12, "correction_for_the_hole's_images_already_included_eV": 2.89}}, {"line": "Zn 2p3/2", "atom": "Zn5", "which_is": "surface Zn bonded to 3 S, and to O of the species", "atoms_like_it_with_itself": 1, "bond_lengths_ang": {"S": [2.29, 2.29, 2.33], "species O": [2.04]}, "height_over_the_clean_face's_outermost_heavy_atom_ang": -0.3, "binding_energy_eV": {"r²SCAN": 1027.12, "HSE06": 1027.16, "PBEsol": 1027.02}, "shifts": [{"from": "the substrate's own line", "eV": {"r²SCAN": -0.21, "HSE06": -0.21, "PBEsol": -0.18}, "initial-state_part_in_r²SCAN_eV": -0.6, "final-state_part_in_r²SCAN_eV": 0.39}], "in_r²SCAN": {"bader_charge_without_and_with_the_hole_e": [1.03, 1.54], "correction_for_the_hole's_images_already_included_eV": 2.35}}], "agreement_of_the_functionals": {"shifts_whose_sign_they_agree_on": 5, "shifts_whose_sign_they_disagree_on": 0, "their_mean_span": "0.11 eV, or 25% of the shifts' mean size"}, "clean_face's_top_atoms'_binding_energies_in_r²SCAN_eV": ["Zn bonded to 3 S, 0.5 Å deep: 1027.67", "Zn bonded to 4 S, 2.0 Å deep: 1027.29"], "structure": {"about": "In Å, with z along the outward normal. The atoms with lines are numbered, and the rest of the species and the slab's nearest atoms follow.", "cell_ang": [[11.391, 0.0, 0.0], [0.0, 10.739, 0.0], [0.0, 0.0, 22.0]], "atoms": ["O1 0.00 0.00 0.00", "C2 0.52 0.58 0.95", "O3 -0.01 1.69 1.42", "C4 1.75 0.14 1.65", "Zn5 0.30 -1.41 -1.44", "H 1.93 -0.91 1.47", "H 1.70 0.37 2.71", "H 2.58 0.72 1.22", "H -0.73 1.97 0.79", "S 2.21 -2.63 -1.14", "S -1.59 -2.68 -1.16", "S -1.60 2.80 -1.18", "S 0.31 0.12 -3.20", "S 2.20 2.74 -1.18", "Zn 0.32 3.84 -1.74", "Zn 2.19 -3.83 -3.10", "Zn -1.58 -3.84 -3.12"]}, "run_times": ["the ground state of a slab in VASP, in PBEsol and then r²SCAN, with its answer to a field (68 atoms): 765 s on 16 vCPUs (AMD EPYC).", "the ground state of a slab in VASP, in PBEsol and then r²SCAN and then HSE06 (68 atoms): 765 s on 16 vCPUs (AMD EPYC).", "a core hole of a slab in VASP, in PBEsol and then r²SCAN, 5 runs (68 atoms): 281 to 561 s each on 16 vCPUs (AMD EPYC, Intel Xeon).", "a core hole of a slab in VASP, in PBEsol and then r²SCAN and then HSE06, 5 runs (68 atoms): 724 to 932 s each on 16 vCPUs (AMD EPYC, Intel Xeon)."]}